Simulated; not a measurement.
{"formula": "K3Ca2UTe6", "space_group": "C2/m", "property": "effective masses", "method": {"name": "r²SCAN+rVV10 without spin–orbit coupling or phonons, as the bare bands' conductivity masses, averaged over each edge's carriers at 300 K", "program": "The DFT code and BoltzTraP2 26.3.1"}, "notes": ["A carrier's mass is the harmonic mean over directions.", "The distance to the next band is the least at one k-point, among the states within 0.1 eV of the edge.", "The moments are held in their order, which a real crystal may have lost at 300 K. Another order, even of nearly the same energy, can halve or double a heavy mass.", "In reality an actinide's 5f bands are much changed by spin–orbit coupling and by correlation, which are left out, so the figures for any edge that is made of them are only a rough guide.", "The remaining notes are on the crystal's structure and ground state.", "A partly filled 5f shell has several states in r²SCAN, and a calculation can end in one that is up to 0.1 eV per atom above the lowest, with another gap and another ranking of the magnetic orders.", "The ground state's moments on uranium are the spins alone, without the orbital moments that spin–orbit coupling brings. The real moments on uranium, and their order, may be quite different, or they may vanish.", "With moments on an open 5f shell, the gap in r²SCAN+rVV10 was typically one to two thirds of HSE06's in our tests, both without spin–orbit coupling, which may narrow them.", "With spin–orbit coupling a gap in r²SCAN+rVV10 is usually too narrow, so it needn't be nearer the real one than the gap without.", "r²SCAN+rVV10 can choose the wrong magnetic order, or give one to a crystal that really has none."], "caution": "Some of these results are doubtful; see the notes after them.", "structure": {"cell": {"a": 7.841, "b": 13.574, "c": 8.473, "beta": 107.95}, "sites": [["K", "2a", 0, 0, 0], ["K", "4g", 0, 0.3279, 0], ["Ca", "4h", 0, 0.1659, 0.5], ["U", "2d", 0, 0.5, 0.5], ["Te", "4i", 0.2556, 0, 0.7133], ["Te", "8j", 0.2289, 0.3414, 0.7116]], "relaxed_in": "r²SCAN+rVV10", "starting_structure": "a calculated one from the Alexandria database"}, "values": {"electron_mass_mₑ": 4.3, "electron_masses_by_direction_mₑ": {"along a": 1.9, "along b": 7.1, "normal to the ab plane": 29}, "electron_density_of_states_mass_mₑ": 7.1, "effective_density_of_conduction_states_at_300_K_per_cm3": 4.8e+20, "distance_to_the_next_conduction_band_of_its_spin_eV": 0.0, "hole_mass_mₑ": 3.9, "hole_masses_by_direction_mₑ": {"at 2° from a": 1.8, "along b": 6.9, "at 2° from the normal to the ab plane": 12}, "hole_density_of_states_mass_mₑ": 6.8, "effective_density_of_valence_states_at_300_K_per_cm3": 4.5e+20, "distance_to_the_next_valence_band_of_its_spin_eV": 0.0}, "ground_state": {"method": "r²SCAN+rVV10", "program": "dft", "energy_above_hull_meV_per_atom": 0, "magnetic_order": "antiferromagnetic"}, "notes_on_the_results": {"notes": ["The magnetic cell is twice as large as the crystal's primitive cell. That folds the bands, so the next band can be the same one, brought from another wavevector.", "The remaining notes are on the crystal's structure and ground state.", "The ground state's band edges weren't searched for again with spin–orbit coupling, so its gap with that may be too wide."], "on_the_method": {"known_error": "We have no test on magnets or on bands as narrow as its electrons' and holes', whose masses depend strongly on the functional, and whose real carriers often hop as small polarons."}}, "run_times": {"this_property": ["r²SCAN+rVV10 single point with band energies, 5 runs (24 atoms, 60 k-points, spin-polarised): from 71 s (bands at 24 k-points) to 6.3 min (bands at 320 k-points) on 16 vCPUs, summing to 18 min.", "BoltzTraP2, band interpolation and Boltzmann transport (24 atoms, 28 bands, 436 irreducible k-points): 6 s on 4 vCPUs (Intel Xeon).", "Together these used 4.8 vCPU-hours."]}}